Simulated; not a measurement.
{"formula": "TcOF4", "space_group": "P6_3/m", "property": "relaxed structure and formation energy", "method": {"name": "r²SCAN+rVV10", "program": "dft", "known_error": "On crystals of molecules or chains in our tests, it missed measured formation enthalpies by 0.07 eV per atom and volumes by 3% on average; but in 131 F-rich crystals, r²SCAN+rVV10, mostly without a U, made every volume smaller than the measured one, by 6% on average. Its competing phases and elements may have used any of our builds. Put on one zero, their energies agreed within 0.13 meV per atom in nine of ten, but about one magnetic run in fifty ended in another state."}, "notes": ["The hull is built from a list of measured and predicted phases of these elements, in the same method. Most of those were relaxed by a learned potential and then loosely by DFT, which in a few left the potential's cell as it was.", "In our tests the cohesive energies of 22 transition metals missed by 0.4 eV per atom on average, and a compound carries its elements' errors in proportion.", "The density takes Tc's mass number as 98.", "The cohesive energy is relative to free atoms, and not to free molecules.", "A label such as F1 counts that element's sites, in the structure's order.", "The formation energy is relative to hcp Tc, O₂ molecules and F₂ molecules.", "A real form can lie above another if it is made at high pressure or temperature. DFT can also misrank two forms, as r²SCAN puts rutile above anatase, and hcp Co above bcc.", "Another structure of this formula may hold other molecules, as an isomer does, and then isn't a form of the same compound.", "Technetium has no stable isotope, so this crystal is radioactive.", "Without a U, the gap in r²SCAN+rVV10 of a compound with moments on an open d shell can be several times too narrow.", "r²SCAN+rVV10 can choose the wrong magnetic order, or give one to a crystal that really has none."], "caution": "Some of these results are doubtful; see the notes after them.", "structure": {"cell": {"a": 8.88, "c": 7.802}, "sites": [["Tc", "6h", 0.0577, 0.3976, 0.25], ["O", "6h", 0.4752, 0.1493, 0.25], ["F", "6h", 0.0767, 0.2022, 0.25], ["F", "6h", 0.1501, 0.6431, 0.25], ["F", "12i", 0.1128, 0.4205, 0.0191]], "relaxed_in": "r²SCAN+rVV10", "before_relaxation": {"source": "a measured one from the Crystallography Open Database", "space_group": "P6_3/m", "cell": {"a": 9, "c": 7.92}, "sites": [["Tc", "6h", 0.0768, 0.3982, 0.25], ["O", "6h", 0.4595, 0.1323, 0.25], ["F", "6h", 0.0988, 0.2079, 0.25], ["F", "6h", 0.1493, 0.6354, 0.25], ["F", "12i", 0.1224, 0.4217, 0.0267]]}}, "values": {"formation_energy_eV_per_atom": -2.145, "energy_above_hull_meV_per_atom": 13, "cohesive_energy_eV_per_atom": 4.32, "band_gap_eV": 1.79, "gap_is_direct": true, "least_direct_gap_eV": 1.79, "density_g_per_cm3": 3.55, "volume_Å3_per_atom": 14.8, "magnetic_order": "antiferromagnetic", "kind_of_order_is_decided_in_this_method": false, "net_moment_μB_per_formula_unit": 0.0, "dimensions_of_bonding": 0, "is_polar": false, "nearest_neighbours_Å": {"Tc–O": 1.62, "Tc–F": 1.82}, "neighbours": {"Tc": "1 O at 1.62 Å and 5 F (4 at 1.82 to 1.91 and 1 at 2.33 Å) [TcOF₅ octahedron, uneven bonds, angles 77 to 105°]", "O": "1 Tc at 1.62 Å", "F1": "1 Tc at 1.82 Å", "F2": "2 Tc at 1.91 and 2.33 Å (163° apart)", "F3": "1 Tc at 1.85 Å"}, "lowest_mixture_of_other_formulas": [{"formula": "TcO2F3", "space_group": "P2_1/c", "share_of_atoms": 0.5, "formation_energy_eV_per_atom": -1.927, "structure_is_by_analogy": true}, {"formula": "TcF6", "space_group": "Pnma", "share_of_atoms": 0.292, "formation_energy_eV_per_atom": -2.177, "structure_is_from": "the Materials Project"}, {"formula": "TcF4", "space_group": "Fdd2", "share_of_atoms": 0.208, "formation_energy_eV_per_atom": -2.39, "structure_is_from": "our own calculations"}], "energy_above_that_mixture_meV_per_atom": -49}, "measured": ["Measured at an unlisted temperature: a = 9.000 Å and c = 7.920 Å (Journal of the Chemical Society A: Inorganic, Physical, Theoretical, page 2521, 1970; COD 1527328). The relaxed volume is 4.1% smaller. In the measured cell, the relaxed fractional coordinates put every atom within 0.18 Å of its measured place.", "Measured: density 3.42 g/cm³ (single crystal, trimeric form, X-ray density, X-ray diffraction).", "Measured: volume 15.43 Å³/atom (diffraction)."], "notes_on_the_results": {"notes": ["DFT reaches this structure both by itself and after a learned potential has taken the relaxation's first steps. No distortion of lower symmetry was looked for, except any that an order of spins or orbitals brings, so the crystal may be unstable against one.", "The lowest orders that were compared lie within 1 meV per magnetic atom of each other, so in this method the crystal would order only below about 10 K, if at all, unless other pairs of spins couple more strongly.", "Through its 1 O and 5 F, Tc shares corners with 2 Tc (Tc–F–Tc 163°).", "The strongest bonds, judged by their lengths, form separate Tc₃O₃F₁₂ groups, and the shortest contact between those is O–F at 2.70 Å.", "The crystal lies 13 meV per atom above another structure of this formula, one built by analogy with a form of ReOF₄, in space group C2/c. That structure has a formation energy of −2.158 eV per atom and 13.4 Å³ per atom, and is listed with 48 atoms in its primitive cell. On its own mesh of k-points, that structure's gap is 1.7 eV in r²SCAN+rVV10 (a full calculation may find another magnetic order, and a gap that differs by about 1 eV).", "The relaxed crystal is itself among the listed phases, one from the Materials Project, and the Materials Project or the COD lists a sample in its space group.", "The magnetic order is undecided, since the lowest states are too close to rank with confidence.", "The band gap is direct, at K."]}, "run_times": {"relaxation_and_ground_state": ["The learned potential PET-MAD, first guess at the structure, which DFT may not use (36 atoms): 17 s on 4 vCPUs (AMD EPYC).", "r²SCAN+rVV10 single point, 17 runs (spin-polarised): from 7 s (36 atoms, 48 k-points, light settings) to 55 s (72 atoms, 24 k-points, light settings) on 16 vCPUs, summing to 6.4 min.", "r²SCAN+rVV10 single point (36 atoms, 3×3×3 k-mesh, light settings): 17 s on 4 vCPUs (Intel Xeon).", "r²SCAN+rVV10 relaxation, 6 runs (36 atoms, spin-polarised): from 15 s (3×3×3 k-mesh, 7 steps) to 84 s (5×5×5 k-mesh, 2 steps) on 16 vCPUs, summing to 5.2 min.", "r²SCAN+rVV10 single point with band energies, 2 runs (36 atoms, 5×5×5 k-mesh, spin-polarised): 63 s (bands at 17 k-points) and 77 s (bands at 48 k-points) on 16 vCPUs (Intel Xeon).", "Together these used 3.7 vCPU-hours."]}}